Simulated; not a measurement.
{"formula": "YScO2(O2)", "space_group": "Cm", "property": "point defect", "of": {"defect": "C on O's site", "site": ["O", "2a", 0.7762, 0, 0.6639]}, "method": {"name": "r²SCAN supercell at one k-point, searched from several starting structures in PBEsol, corrected for its size, and set against HSE06's band edges", "program": "VASP 6.6.1, with our DFT code for the band edges and the permittivity, and pydefect 0.10.1 for the correction", "known_error": "Twenty-four acceptors' levels were 0.26 eV from measured ones on average, and mostly too deep; formation energies were 0.5 eV off for Schottky and Frenkel pairs, nearly all in halides, and a like calculation of neutral oxygen vacancies was 0.8 eV off."}, "notes": ["The remaining notes are on the crystal's structure and ground state.", "The gap in r²SCAN is typically 20 to 30% too narrow, by our tests."], "caution": "Some of these results are doubtful; see the notes after them.", "structure": {"cell": {"a": 6.687, "b": 3.558, "c": 5.945, "beta": 96.06}, "sites": [["Y", "2a", 0, 0, 0], ["Sc", "2a", 0.3608, 0, 0.4551], ["O", "2a", 0.038, 0, 0.3874], ["O", "2a", 0.3278, 0, 0.0969], ["O", "2a", 0.5855, 0, 0.7637], ["O", "2a", 0.7762, 0, 0.6639]], "relaxed_in": "r²SCAN", "starting_structure": "a calculated one from the Alexandria database"}, "values": {"host_band_gap_eV": 5.45, "stable_charges": [2, 0, -1, -2], "transition_levels": [{"charges": "+2/0", "above_valence_band_eV": 2.97, "below_conduction_band_eV": 2.48}, {"charges": "0/-1", "above_valence_band_eV": 3.75, "below_conduction_band_eV": 1.7}, {"charges": "-1/-2", "above_valence_band_eV": 3.93, "below_conduction_band_eV": 1.52}], "formation_energy_with_fermi_level_at_valence_band_top_eV": {"+2": 3.57, "+1": 6.65, "0": 9.51, "-1": 13.26, "-2": 17.18}, "formation_energy_with_fermi_level_in_mid_gap_eV": 9.02, "growth_for_these_energies": {"chemical_potentials_from_elements_at_0_K_eV": {"C": -5.33, "O": 0.0}, "in_equilibrium_with": ["the phases into which the crystal would decompose, in its place", "solid Sc₂O₃ from the Materials Project", "solid Y₃ScO₆ (structure by analogy)", "solid Y₂O₂(CO₃) (structure by analogy)"]}, "unpaired_electrons": {"+2": 0, "0": 2, "-1": 1, "-2": 0}, "capture_of_a_carrier": {"charge_before": 0, "captures": "hole", "zero_phonon_line_eV": 2.85, "relaxation_energy_eV": 1.4, "mean_phonon_energy_meV": 78, "huang_rhys_factor": null, "classical_barrier_to_nonradiative_capture_eV": 0.37, "emission_peak_if_radiative_eV": 1.45, "emission_width_at_300_K_eV": 0.82}}, "ground_state": {"method": "r²SCAN", "program": "our DFT code", "energy_above_hull_meV_per_atom": 76, "magnetic_order": "none"}, "notes_on_the_results": {"notes": ["Charges from +2 to −2 were calculated, in a supercell of 78 atoms whose images lie 9.8 Å apart. There, at one mean-value k-point, away from Γ, VASP relaxed 19 defect structures with PBEsol, and then, with r²SCAN, the best at each charge that the defect held. A relaxation stops, often at its first step in the second functional, once it is predicted to gain under 4 meV more in the first or 8 meV in the second, and that gain is counted. One that runs out of steps may have up to 50 meV left. The size correction (after Kumagai and Oba) uses a static permittivity of 11.9 to 13.9 by axis. Of three sites it is on the one that is lowest at a charge of −2, by 0.37 and 3.72 eV in PBEsol. Its other charges were started only there, and on another site its levels may differ. Of the four sites that O has, only three were calculated.", "Aligned by the mean electrostatic potential, HSE06's valence-band top lies 0.82 eV below r²SCAN's, and its conduction-band bottom 0.52 eV above r²SCAN's, whose gap is 4.11 eV with the supercell's settings. Unless it is said below, a deep level stays put while those edges move, so its depth changes by that edge's shift.", "The level (+2/0) takes more than one electron at once (negative U), and there the charge +1 lies 0.11 eV higher.", "At a charge of −2, it has 1 O at 1.46 Å, where O had 1 O at 1.46 Å. At a charge of −1, with one unpaired electron and 45% of the atoms' spin on one C, it has 1 O at 1.37 Å, where O had 1 O at 1.46 Å, and lies 0.3 Å off the site. At a charge of 0, with two unpaired electrons and 49% of the atoms' spin on one C, it has 1 O at 1.31 Å, where O had 1 O at 1.46 Å. At a charge of +2, it has 2 O at 1.30 Å, where O had 1 O at 1.46 Å, and lies 0.8 Å off the site, and one O atom has moved 0.8 Å towards the defect's site.", "By these energies the crystal can't form from O₂ at 1000 K and 1 bar (−1.10 eV for O), so, of the growths that its competing phases allow, the one that needs the least of that gas is taken, whether or not it is the best. These energies put the crystal 71 meV per atom above its competing phases of other formulas, so it is taken as level with them, which narrows the chemical potentials' range or fixes them.", "At a charge of 0 the defect can capture a hole from the valence-band top, which frees 2.85 eV. The atoms then move, by 5.7 amu^½ Å in mass-weighted distance, and give 1.40 eV to phonons, so the emission peaks at 1.45 eV. Of that relaxation, 0.34 eV is the correction for the cell's size, mostly for the ions' polarisation beyond it. The motion and its forces are only those within the cell. By the forces that set off that motion, the phonons' mean energy is 78 meV, and so the Huang–Rhys factor is 18. That makes the band 0.78 eV wide at half its height in the cold, and 0.82 eV at 300 K. The two states' parabolas cross 0.37 eV up, which is the classical barrier to capture without light. Any error in HSE06's gap passes into these energies. This capture is at the level (+1/0), 2.85 eV above the valence-band top and 2.60 eV below the conduction-band bottom. That isn't among the levels above, since the state at a charge of +1 misses being stable by 0.11 eV where it comes nearest. In that state, with one unpaired electron and 44% of the atoms' spin on one C, it has 2 O at 1.36 to 1.42 Å, where O had 1 O at 1.46 Å, and lies 0.5 Å off the site, and one O atom has moved 1.0 Å towards the defect's site. Stiff modes rule the phonons' mean energy, and far softer ones the atoms' motion, so that Huang–Rhys factor can't be trusted. The hole is taken from its band's edge, though by this method it first traps itself in this crystal, by 0.68 eV, which would lower the zero-phonon line by as much. In our tests in GaN, this method's emission peaks were 0.15 to 0.9 eV too low.", "No growth is in equilibrium with so unstable a crystal. Its own atoms' chemical potentials are on average 0.07 eV higher than those that are used, and one element's may be many times that, which would shift the formation energies, but not the levels.", "By this method, the last electron at a charge of −1 and −2 is bound hardly more deeply, if at all, than one that traps itself in the perfect crystal, which gains 2.49 eV with its self-interaction avoided. So it may belong or pass to the host, and those charges may not be stable. The charge −1 is stable by only 0.09 eV, which is within this method's error, so it may not be stable at all. Each charge's spin was chosen at a k-point that splits degenerate levels, and in PBEsol unless another came close there, so a higher one may be the true one. Only the nearest neighbours are listed, so longer bonds may be left out. HSE06 often makes so wide a gap too narrow, by a few tenths of an eV or, in the widest, by over 2 eV, so levels may lie further from one edge or both than is given, and one just inside the true gap may be missed. The edges' error also passes into the formation energies of charged states, and of those with a shallow or localised carrier."]}, "run_times": {"this_property": ["Our DFT code, r²SCAN single point (6 atoms, 128 k-points): 7 s on 4 vCPUs (Intel Xeon 6975P-C).", "Our DFT code, HSE06 single point with band energies (6 atoms, 100 k-points, bands at 5 k-points): 29 s on 16 vCPUs (AMD EPYC).", "Our DFT code, r²SCAN single point with band energies (6 atoms, 288 k-points, bands at 4 k-points): 7 s on 4 vCPUs (AMD EPYC).", "Our DFT code, r²SCAN DFPT Γ-point phonons, permittivity and Born charges with their ground state (6 atoms, 128 k-points, further k-points of its own for the field's response): 10 s on 16 vCPUs (AMD EPYC).", "pydefect, finite-size charge corrections, 20 runs: 2 to 3 s each on 4 vCPUs (AMD EPYC), summing to 46 s.", "Its runs, timed or not, include those on the perfect crystal, and any on an element, but not those behind its hull of competing phases."]}}